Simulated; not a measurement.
{"formula": "La4Y3", "space_group": "I4/mmm", "property": "Bader charges", "method": {"name": "r²SCAN, with Bader's analysis of the density", "program": "our DFT code", "known_error": "In our tests on over 100 crystals, our DFT code's and VASP's mean charges of an element differed by 0.01 e in the median, and by about 0.3 e at most, in perchlorates, where our DFT code's match a calculation with all the electrons."}, "notes": ["Sites are numbered by element in the order of the structure's list, and are given only where an element's atoms differ by 0.05 e or more.", "A Bader charge is not an oxidation state: in a salt it's usually smaller, and in an alloy it also counts how the atoms share the space.", "Our own script averages the atoms' charges, and gives any maximum of the density on a bond between two like atoms of a non-metal or metalloid to those atoms.", "The remaining notes are on the crystal's structure and ground state.", "r²SCAN can give a metal moments that are too large, or that the real one lacks, and can choose the wrong order."], "caution": "Some of these results are doubtful; see the notes after them.", "values": {"mean_charges_e": null}, "structure": {"cell": {"a": 3.762, "c": 35.899}, "sites": [["La", "4e", 0, 0, 0.1465], ["La", "4e", 0, 0, 0.4264], ["Y", "2a", 0, 0, 0], ["Y", "4e", 0, 0, 0.283]], "relaxed_in": "r²SCAN", "starting_structure": "a calculated one from the Alexandria database"}, "ground_state": {"method": "r²SCAN", "program": "our DFT code", "energy_above_hull_meV_per_atom": 15, "magnetic_order": "ferromagnetic"}, "notes_on_the_results": {"notes": ["A run for this analysis departs from the ground state's: the energy differs by over 25 meV per atom and a moment differs by 0.65 μB. So one of the two isn't converged, or they are in different states. For that reason its figures, which follow, don't count as the crystal's values.", "Bader charges, in e, as each element's mean: La +0.01 and Y +0.06.", "The density has maxima away from the nuclei, whose 0.21 electrons per formula unit belong to no atom.", "Where an element's atoms differ, their charges by site are: Y1 −0.03 and Y2 +0.11.", "The atoms' regions have mean volumes, in Å³, of: La 37.5 and Y 34.0."]}, "run_times": {"this_property": ["Our DFT code, r²SCAN single point with Bader charges, 2 runs (7 atoms, 400 k-points, spin-polarised): 2.0 to 4.1 min each on 4 vCPUs (AMD EPYC)."]}}